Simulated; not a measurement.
{"formula": "FrCrP2S7", "space_group": "C2", "property": "electric field gradients and quadrupole couplings", "method": {"name": "r²SCAN+rVV10", "program": "dft", "known_error": "In our tests on 74 crystals, none a known magnet or with a U, 83 quadrupole couplings lay typically 10% from the measured ones, but small ones can be far off, and in four salts with nearly degenerate d orbitals Fe's Mössbauer splittings were mostly 1.6 to 3 times too large."}, "notes": ["The gradients are for atoms at rest. Vzz is the tensor's principal value of largest size. A coupling is the size of eQVzz/h, for the isotope's tabulated quadrupole moment Q (Stone, IAEA, INDC(NDS)-0833, 2021). A site's number counts its element's sites in the structure's order.", "We haven't compared a gradient at Fr with measurement, so the known error doesn't cover it.", "The gradients are those of the magnetic state, whose order, uneven filling of the orbitals or slight distortion can give a site a gradient or an asymmetry that the structure's symmetry forbids. Where it makes a site's atoms differ, the largest is given. An NQR line leaves out the hyperfine field of that order, which would split it.", "The values leave out spin–orbit coupling.", "The remaining notes are on the crystal's structure and ground state.", "Nearly all the compounds of Fr from which the hull is built are copies of like elements' compounds, so a missing competing phase is likelier than usual.", "Without a U, the gap in r²SCAN+rVV10 of a compound with moments on an open d shell can be several times too narrow.", "r²SCAN+rVV10 can choose the wrong magnetic order, or give one to a crystal that really has none."], "structure": {"cell": {"a": 8.615, "b": 9.529, "c": 6.861, "beta": 97.36}, "sites": [["Fr", "2a", 0, 0, 0], ["Cr", "2b", 0, 0.4118, 0.5], ["P", "4c", 0.1998, 0.7617, 0.5735], ["S", "2b", 0, 0.8948, 0.5], ["S", "4c", 0.1374, 0.588, 0.7118], ["S", "4c", 0.1593, 0.3841, 0.2377], ["S", "4c", 0.1832, 0.2402, 0.6619]], "relaxed_in": "r²SCAN+rVV10", "starting_structure": "a guess, made by putting other elements into another crystal's structure, with its cell estimated from like compounds, by learned potentials and a fit to DFT's volumes"}, "values": {"sites": {"Fr": {"Vzz_1e21_V_per_m2": 16.6, "asymmetry": 0.57}, "Cr": {"Vzz_1e21_V_per_m2": -0.54, "asymmetry": 0.48, "isotope": "53Cr", "quadrupole_coupling_size_MHz": 1.97, "highest_NQR_line_MHz": 1.02}, "P": {"Vzz_1e21_V_per_m2": 3.05, "asymmetry": 0.29}, "S1": {"Vzz_1e21_V_per_m2": -19.9, "asymmetry": 0.66, "Vzz_axis": "at 89° to its shortest bond (to P)", "isotope": "33S", "quadrupole_coupling_size_MHz": 33.4, "highest_NQR_line_MHz": 17.9}, "S2": {"Vzz_1e21_V_per_m2": 18.1, "asymmetry": 0.45, "Vzz_axis": "towards a neighbouring P", "isotope": "33S", "quadrupole_coupling_size_MHz": 30.3, "highest_NQR_line_MHz": 15.7}, "S3": {"Vzz_1e21_V_per_m2": 16.9, "asymmetry": 0.5, "Vzz_axis": "towards a neighbouring P", "isotope": "33S", "quadrupole_coupling_size_MHz": 28.4, "highest_NQR_line_MHz": 14.8}, "S4": {"Vzz_1e21_V_per_m2": 17.4, "asymmetry": 0.59, "Vzz_axis": "towards a neighbouring P", "isotope": "33S", "quadrupole_coupling_size_MHz": 29.3, "highest_NQR_line_MHz": 15.5}}}, "ground_state": {"method": "r²SCAN+rVV10", "program": "dft", "energy_above_hull_meV_per_atom": 0, "magnetic_order": "antiferromagnetic"}, "notes_on_the_results": {"notes": ["By Löwdin's projections, S1's p orbital along the axis of Vzz holds 1.85 electrons, and the two across it 1.30 each on average; S2's p orbital along the axis of Vzz holds 1.17 electrons, and the two across it 1.72 each on average; S4's p orbital along the axis of Vzz holds 1.19 electrons, and the two across it 1.70 each on average. These counts move charge from anions to cations, so they compare only between sites with like neighbours, and to about 0.03 electron. In our tests such counts followed large changes of a gradient, but not always those of about 10%."]}, "run_times": {"this_property": ["r²SCAN+rVV10 single point with electric field gradients (22 atoms, 72 k-points, spin-polarised): 60 s on 16 vCPUs (Intel Xeon).", "r²SCAN+rVV10 single point (22 atoms, 72 k-points, spin-polarised): 72 s on 16 vCPUs (Intel Xeon).", "Together these used 35 vCPU-minutes."]}}